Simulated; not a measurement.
{"formula": "KBaB5O9", "space_group": "P2_1/c", "property": "the gap in a hybrid made for molecules, with unscreened exchange at long range", "method": {"name": "a long-range corrected hybrid, starting from the crystal as relaxed in r²SCAN", "program": "dft", "settings": {"hybrid": "CAM-B3LYP"}, "run_in": "CAM-B3LYP", "as_run": ["The DFT code calculated the crystal as relaxed in r²SCAN, with no atom moved, in CAM-B3LYP, which has 19% exact exchange at short range and 65% at long range, with parameters fitted to molecules."], "in_general": "CAM-B3LYP (Yanai et al., 2004) and LC-ωPBE (Vydrov and Scuseria, 2006) lack a crystal's screening. Spin–orbit coupling and zero-point motion are left out. Allowing for those, in our tests CAM-B3LYP's gaps were 1 to 3 eV too wide in semiconductors and main-group oxides, and LC-ωPBE's 4 to 5, reaching 5 and 7 with partly filled d shells. CAM-B3LYP was within about 1 eV in alkali halides and alkaline-earth fluorides. The DFT code gives the levels and the moments. Our own scripts find the band edges, taking levels between the k-mesh's points from a like hybrid of shorter range."}, "notes": ["The DFT code calculated the crystal as relaxed in r²SCAN, with no atom moved, in CAM-B3LYP, which has 19% exact exchange at short range and 65% at long range, with parameters fitted to molecules."], "values": {"band_gap_by_CAM-B3LYP_in_eV": 9.84}, "structure": {"cell": {"a": 6.69, "b": 14.509, "c": 8.482, "beta": 104.49}, "sites": [["K", "4e", 0.0335, 0.0856, 0.3411], ["Ba", "4e", 0.4079, 0.7273, 0.4442], ["B", "4e", 0.0457, 0.1537, 0.8599], ["B", "4e", 0.0847, 0.2443, 0.6185], ["B", "4e", 0.2968, 0.5617, 0.729], ["B", "4e", 0.3313, 0.1155, 0.7288], ["B", "4e", 0.42, 0.548, 0.1739], ["O", "4e", 0.0078, 0.1848, 0.0156], ["O", "4e", 0.0147, 0.7305, 0.7604], ["O", "4e", 0.0912, 0.5744, 0.6964], ["O", "4e", 0.2456, 0.1891, 0.6038], ["O", "4e", 0.2595, 0.1299, 0.8733], ["O", "4e", 0.2828, 0.0256, 0.6529], ["O", "4e", 0.361, 0.6356, 0.1486], ["O", "4e", 0.3691, 0.0264, 0.2698], ["O", "4e", 0.4372, 0.6313, 0.7273]], "relaxed_in": "r²SCAN", "starting_structure": "a measured one from the Crystallography Open Database"}, "notes_on_the_results": {"notes": ["Band gap (CAM-B3LYP): 9.84 eV, indirect, from a point near k = (0.25, 0.5, −0.25) to Γ. The least direct gap is 9.86 eV, at Γ. r²SCAN's own gap is 5.62 eV, from a point near k = (0.26, 0, 0.13) to Γ, and its least direct gap is 5.64 eV. Here k is in the reciprocal axes of the conventional cell."]}, "run_times": {"this_calculation": ["CAM-B3LYP single point (64 atoms, 8 k-points): 2.8 min on 32 vCPUs (AMD EPYC).", "The DFT code, double-range-separated hybrid single point with band energies (64 atoms, 8 k-points, bands at 5 k-points): 4.5 min on 32 vCPUs (AMD EPYC).", "Together these used 3.8 vCPU-hours."]}}